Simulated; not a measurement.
{"formula": "CeThTiN4", "space_group": "Cmcm", "property": "orbital make-up of the electronic states", "method": {"name": "r²SCAN, with Löwdin's projections of the states", "program": "our DFT code", "known_error": "In our tests on 61 crystals, our DFT code and VASP agreed within 0.05 eV on a centre and 1 point on a share nine times in ten, but another choice of orbitals often changes a share by 10 to 60% of itself, and typically moves a centre by 0.1 eV, or by 0.3 for an early metal's d and 0.7 for a metal's p."}, "notes": ["Our DFT code projects the states on free atoms' orbitals, made orthogonal by Löwdin's method, and our own script averages over energy, so counts and shares are approximate.", "A shell's centre is the mean energy of the middle 80% of its filled states, over all its element's atoms, and its marks are the means around their 10% and 90% points. Its count includes its share of the bonds, so a formally empty shell has one too.", "What a shell has below the lowest energy that is counted, as in the 2s bands of N, O and F, is left out, so its count can be short.", "Energies are from the valence-band top, and states are counted down to −12 eV. A shell may have gaps between its marks, so its centre is a mean and needn't be a level. Weight in a distant band can pull a mark far out, and the centre too.", "The shares of the highest filled and the lowest empty state are means over any states that are degenerate with them. Those within 0.3 eV can differ, since a flatter band nearby can outweigh that state.", "In reality the 5f states of Th are much changed by spin–orbit coupling and by correlation, which are left out, so their figures are only a rough guide.", "The rest of the states lies in shells that aren't named, such as most elements' outer s, or in no orbital, as between the atoms. Most metals' empty p shells aren't projected on, so their neighbours' counts and shares take in part of that weight.", "The d shells of Ce and Th are wide enough to take in part of the neighbours' states, so their weight in the filled states can be too high.", "The f shell of Th is empty in the free atom, so its count is mixed in from other states, and its weight in the filled states depends much on the projection.", "r²SCAN puts the empty f levels of Th too low, so their share of the lowest empty states can be too high.", "These states are calculated without spin–orbit coupling, which would split Ce 4f, Th 5f and Th 6d."], "caution": "The crystal's structure or ground state is in some doubt; see the notes after the results.", "structure": {"cell": {"a": 5.533, "b": 12.312, "c": 5.557}, "sites": [["Ce", "4c", 0, 0.1055, 0.25], ["Th", "4c", 0, 0.3877, 0.25], ["Ti", "4c", 0, 0.7422, 0.25], ["N", "4c", 0, 0.5762, 0.25], ["N", "4c", 0, 0.9312, 0.25], ["N", "8d", 0.25, 0.25, 0]], "relaxed_in": "r²SCAN", "starting_structure": "a calculated one from the Alexandria database"}, "values": {"filled_shells": {"Ce 5d": {"electrons_per_atom": 1.5, "centre_eV": -2.94, "lower_mark_eV": -4.4, "upper_mark_eV": -1.6}, "Ce 4f": {"electrons_per_atom": 1.0, "centre_eV": -1.51, "lower_mark_eV": -3.0, "upper_mark_eV": -0.7}, "Th 6d": {"electrons_per_atom": 1.6, "centre_eV": -3.17, "lower_mark_eV": -4.5, "upper_mark_eV": -1.9}, "Th 5f": {"electrons_per_atom": 0.6, "centre_eV": -2.03, "lower_mark_eV": -3.9, "upper_mark_eV": -0.8}, "Ti 3d": {"electrons_per_atom": 2.1, "centre_eV": -3.4, "lower_mark_eV": -4.7, "upper_mark_eV": -1.6}, "N 2p": {"electrons_per_atom": 4.0, "centre_eV": -2.6, "lower_mark_eV": -4.4, "upper_mark_eV": -0.9}}, "shares_within_0.3_eV_of_the_valence_band_top_percent": {"N 2p": 76, "Ce 4f": 8, "Ti 3d": 4, "Ce 5d": 3, "Th 6d": 2, "Th 5f": 2, "the rest": 5}, "shares_within_0.3_eV_of_the_conduction_band_bottom_percent": {"Ce 4f": 92, "Ti 3d": 2, "Th 6d": 2, "N 2p": 2, "Ce 5d": 1, "Th 5f": 1}, "shares_of_the_highest_filled_state_percent": {"N 2p": 91, "Ce 4f": 3, "Ce 5d": 1, "Th 6d": 1, "Ti 3d": 1, "the rest": 2}, "shares_of_the_lowest_empty_state_percent": {"Ce 4f": 65, "Ce 5d": 16, "Th 6d": 15, "Th 5f": 3, "the rest": 1}}, "ground_state": {"method": "r²SCAN", "program": "our DFT code", "energy_above_hull_meV_per_atom": 34, "magnetic_order": "none"}, "notes_on_the_results": {"notes": ["The remaining notes are on the crystal's structure and ground state.", "In r²SCAN, a gap as narrow as this crystal's is often half the real one, or less."]}, "run_times": {"this_property": ["Our DFT code, r²SCAN single point with density of states (14 atoms, 6×6×6 k-mesh, 1,210-point k-mesh for the density of states): 36 s on 16 vCPUs (Intel Xeon)."]}}